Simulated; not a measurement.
{"material": "Pnma Nb₂C(100) on I4₁md NbP(101)", "family": "joints between two conductors", "design": {"substrate": "NbP", "film": "Nb2C", "fit": 1}, "method": "One abrupt interface between two stoichiometric slabs in vacuum, at 0 K, with the film strained to the substrate. Indices are on the axes of each space group's standard setting. Each crystal was relaxed beforehand in r²SCAN+rVV10 in VASP. The learned potential PET-MAD ranked its faces and endings, and with D3 chose the arrangement, and but for magnetic metals and some other magnets set the film's thinning and inner displacements and each slab's far face, which DFT holds as they are. r²SCAN+rVV10 in our DFT code (PAW, 480 eV, dipole correction) relaxed up to 6 Å on each side of the interface, and the same atoms of each slab alone, for up to three pairs of endings. The values are those of the pair with the highest work of separation less the cost of its two cuts, which is the potential's less what the bare slabs gain in DFT.", "check_against_measurements": {"summary": "The works were compared with published values for 30 pairs. The 6 pairs of solid elements, whose values rest on estimated surface energies, were 0.27 J/m² off (root mean square), but the 24 of a metal on a carbide, nitride or boride, mostly measured as liquid drops and then raised by 28% (the median by which the solid metals' calculated surface energies exceed their liquids' measured surface tensions), were 1.3 J/m² too high on average, and their differences hardly beat predicting none (1.15 against 1.26 J/m²). The work functions of 41 faces, nearly all of elements, were 0.31 eV off, and 0.11 eV too low on average. Works between other compounds, and the distance, are unchecked. About a fifth of the library was added after this comparison: most of its magnets, ordered alloys and semimetals, every crystal of over 24 atoms, and those with Pr, Nd or a noble gas.", "properties": {"work of separation": {"bar": "missed, with an error in a change of 1.18 J/m², against a bar of 0.45 and 1.44 for predicting no change", "least_change_taken_as_resolved": "1.45 J/m²"}, "contact potential": {"bar": "missed, with an error in a change of 0.41 eV, against a bar of 0.30 and 0.82 for predicting no change", "least_change_taken_as_resolved": "0.45 eV"}}}, "warnings": ["Nothing tests how far the two crystals would react in time, or whether this interface could be grown. Other faces, endings or oxygen contents can give very different values."], "caution": "Some of these results are doubtful; see the notes after them.", "substrate": {"formula": "NbP", "space_group": "I4_1md", "lattice_lengths_A": [3.334, 3.334, 11.399], "face": "(101)", "cells_in_the_ending": 1, "outer_planes_before_relaxing": "P, P at 0.8 Å, Nb at 1.3 Å, Nb at 2.1 Å", "on_the_relaxed_bare_face": "each element's outermost atom lies at a depth of 0.0 Å for P and 1.2 Å for Nb", "bare_work_function_eV": 5.49}, "film": {"formula": "Nb2C", "space_group": "Pnma", "lattice_lengths_A": [10.951, 3.088, 4.964], "face": "(100)", "cells_in_the_ending": 1, "outer_planes_before_relaxing": "Nb, C at 0.9 Å, Nb at 1.7 Å, Nb at 2.7 Å", "on_the_relaxed_bare_face": "each element's outermost atom lies at a depth of 0.0 Å for Nb and 0.6 Å for C", "note": "The lattice lengths are the unstrained crystal's, and the bare levels the strained film's.", "bare_work_function_eV": 3.54}, "fit": "4 cells of Nb₂C(100) on 3 of NbP(101), with [02-1] along [1-3-1], in 59.4 Å² and 120 atoms; the film is strained by +0.8% and −3.9% in the plane and +1.1% along its normal", "values": {"work_of_separation_J_per_m2": 3.59, "shortest_distance_across_A": 2.33, "contact_potential_eV": -1.95}, "standard_errors": {"work_of_separation_J_per_m2": 0.25, "contact_potential_eV": 0.56, "shortest_distance_across_A": 0.01}, "definitions": {"work_of_separation_J_per_m2": "The energy to part the interface into two relaxed slabs, with the film still strained.", "shortest_distance_across_A": "The shortest distance between an atom of the substrate and one of the film.", "contact_potential_eV": "The film's work function less the substrate's, on the bare faces that join.", "standard_errors": "Rough allowances for tied endings, a field in a slab, charge in r²SCAN's bands or a semimetal's gap on the k-mesh. They aren't statistical, and leave out the method's own error."}, "search": ["the learned potential PET-MAD, with D3's dispersion, relaxed 48 placings of 4 pairs of endings, and has a work of separation of 3.57 J/m² for this one", "NbP ends, before relaxing and in one cell of its face, in P, P at 0.8 Å, Nb at 1.3 Å, Nb at 2.1 Å", "Nb₂C ends, before relaxing and in one cell of its face, in Nb, C at 0.9 Å, Nb at 1.7 Å, Nb at 2.7 Å"], "other_endings": ["in the same DFT with NbP ending in P, Nb at 0.5 Å, Nb at 1.3 Å, P at 2.4 Å and Nb₂C ending in another arrangement of the same planes, which ranks 0.17 J/m² behind: contact potential −0.83 eV and work of separation 3.11 J/m², with a bare work function of 4.47 eV for NbP, a bare work function of 3.64 eV for Nb₂C and Nb–P nearest across (its joined cell's furthest atom, of Nb, moved 0.42 Å)", "in the same DFT with NbP ending in P, Nb at 0.5 Å, Nb at 1.3 Å, P at 2.4 Å, which ranks 0.33 J/m² behind: contact potential −0.93 eV and work of separation 3.08 J/m², with a bare work function of 4.47 eV for NbP and Nb–P nearest across (its joined cell's furthest atom, of Nb, moved 0.43 Å)", "another pair of endings ties with the first, in this ranking or in the potential's alone, so its values could have come first"], "bonding": "shortest distance across 2.33 Å (Nb–P, the film's atom first); contacts within 1.17 times their covalent radii and 0.7 Å of both atoms' shortest: Nb–P 15.2 per nm² at 2.33–2.85 Å", "structure": {"cell_A": [[-5.001, -5.938, 0.0], [5.001, -5.938, 0.0], [0.0, 0.0, 43.2]], "symbols": "Nb Nb P P Nb Nb P P Nb Nb P P Nb Nb P P Nb Nb P P Nb Nb P P Nb Nb P P Nb Nb P P Nb Nb P P Nb Nb P P Nb Nb P P Nb Nb P P Nb C Nb Nb C Nb Nb C Nb Nb C Nb Nb C Nb Nb C Nb Nb C Nb Nb C Nb Nb C Nb Nb C Nb Nb C Nb Nb C Nb Nb C Nb Nb C Nb Nb C Nb Nb C Nb Nb C Nb Nb C Nb Nb C Nb Nb C Nb Nb C Nb Nb C Nb Nb C Nb Nb C Nb", "substrate_atoms": 48, "positions_from_the_learned_potential_A": [[3.33, -6.09, 7.39], [-1.66, -3.67, 8.08], [0.0, -1.76, 8.35], [0.0, -4.9, 9.44], [3.34, -7.25, 10.34], [-1.67, -4.49, 11.24], [-0.0, -2.64, 11.72], [0.0, -5.91, 12.53], [-1.67, -2.27, 13.59], [-1.67, -5.47, 14.38], [0.03, -3.64, 14.93], [3.36, -6.84, 15.7], [-1.66, -3.24, 16.73], [-0.0, -0.42, 17.59], [0.03, -4.48, 18.24], [3.25, -7.88, 18.69], [-3.33, -6.09, 7.39], [1.67, -3.67, 8.08], [-1.67, -7.69, 8.35], [3.34, -4.9, 9.44], [-3.33, -7.25, 10.34], [1.67, -4.49, 11.24], [-1.67, -8.58, 11.72], [3.33, -5.91, 12.53], [1.67, -2.27, 13.59], [1.67, -5.47, 14.39], [-1.69, -9.58, 14.96], [-3.34, -6.81, 15.74], [1.66, -3.13, 16.87], [-1.66, -6.3, 17.58], [3.25, -4.56, 18.25], [-3.3, -7.63, 18.99], [-0.0, -6.09, 7.39], [0.0, -9.6, 8.08], [1.67, -7.69, 8.35], [-3.33, -4.9, 9.44], [0.0, -7.25, 10.34], [0.0, -10.43, 11.24], [1.67, -8.58, 11.72], [-3.33, -5.91, 12.53], [-0.0, -8.21, 13.59], [-0.0, -11.4, 14.39], [1.65, -9.58, 14.92], [-0.02, -6.83, 15.7], [-0.01, -9.14, 16.78], [1.68, -6.35, 17.49], [-3.33, -4.5, 18.24], [0.07, -7.66, 18.77], [1.28, -2.45, 35.81], [-0.02, -0.96, 35.2], [-1.28, -8.39, 34.32], [-3.82, -6.9, 33.23], [-0.16, -8.39, 32.43], [-1.43, -6.9, 31.55], [1.07, -2.45, 30.52], [-2.65, -6.9, 29.64], [-1.36, -8.39, 28.78], [-3.84, -6.92, 27.76], [-2.55, -8.41, 26.9], [-1.27, -6.93, 26.02], [1.21, -2.48, 24.99], [-0.07, -0.99, 24.09], [-1.37, -8.43, 23.3], [-3.9, -7.0, 22.19], [-0.1, -8.47, 21.56], [-1.4, -7.12, 20.64], [-3.72, -5.42, 35.81], [-0.02, -9.87, 35.2], [-1.28, -5.42, 34.32], [1.18, -9.87, 33.23], [-0.16, -5.42, 32.43], [-1.43, -3.93, 31.55], [-3.93, -5.41, 30.52], [-2.65, -3.93, 29.64], [-1.36, -5.42, 28.78], [1.16, -9.89, 27.76], [-2.55, -5.44, 26.9], [-1.27, -3.96, 26.02], [-3.78, -5.48, 25.03], [-0.04, -9.9, 24.17], [-1.39, -5.45, 23.26], [1.19, -9.9, 22.41], [-0.23, -5.47, 21.3], [-1.46, -3.98, 20.32], [1.28, -8.39, 35.81], [-0.02, -6.9, 35.2], [-1.28, -2.45, 34.32], [1.18, -6.9, 33.23], [-0.16, -2.45, 32.43], [3.57, -6.9, 31.55], [1.07, -8.38, 30.52], [2.35, -6.9, 29.64], [-1.36, -2.46, 28.78], [1.16, -6.92, 27.76], [2.45, -8.41, 26.9], [3.73, -6.93, 26.02], [1.22, -8.39, 25.04], [-0.06, -6.92, 24.1], [-1.39, -2.46, 23.25], [1.11, -6.89, 22.26], [-0.3, -2.45, 21.32], [3.57, -6.65, 20.65], [1.28, -5.42, 35.81], [-0.02, -3.93, 35.2], [3.72, -5.42, 34.32], [1.18, -3.93, 33.23], [-0.16, -11.36, 32.43], [-1.43, -9.87, 31.55], [1.07, -5.41, 30.52], [2.35, -3.93, 29.64], [3.64, -5.42, 28.78], [1.16, -3.95, 27.76], [2.45, -5.44, 26.9], [-1.27, -9.9, 26.02], [1.22, -5.42, 24.99], [-0.06, -3.96, 24.03], [3.65, -5.42, 23.29], [1.03, -3.96, 22.12], [-0.04, -11.32, 21.49], [-0.08, -9.89, 19.91]], "relaxed_positions_A": [[3.33, -6.09, 7.39], [-1.66, -3.67, 8.08], [0.0, -1.76, 8.35], [0.0, -4.9, 9.44], [3.34, -7.25, 10.34], [-1.67, -4.49, 11.24], [-0.0, -2.64, 11.72], [0.0, -5.91, 12.53], [-1.67, -2.27, 13.59], [-1.67, -5.47, 14.4], [0.02, -3.64, 14.93], [3.35, -6.87, 15.72], [-1.66, -3.25, 16.76], [0.0, -0.46, 17.61], [-0.01, -4.5, 18.24], [3.25, -7.86, 18.71], [-3.33, -6.09, 7.39], [1.67, -3.67, 8.08], [-1.67, -7.69, 8.35], [3.34, -4.9, 9.44], [-3.33, -7.25, 10.34], [1.67, -4.49, 11.24], [-1.67, -8.58, 11.72], [3.33, -5.91, 12.53], [1.67, -2.27, 13.59], [1.68, -5.48, 14.41], [-1.68, -9.58, 14.96], [-3.34, -6.84, 15.75], [1.66, -3.15, 16.88], [-1.67, -6.33, 17.6], [3.31, -4.59, 18.21], [-3.3, -7.7, 19.03], [-0.0, -6.09, 7.39], [0.0, -9.6, 8.08], [1.67, -7.69, 8.35], [-3.33, -4.9, 9.44], [0.0, -7.25, 10.34], [0.0, -10.43, 11.24], [1.67, -8.58, 11.72], [-3.33, -5.91, 12.53], [0.0, -8.21, 13.59], [-0.0, -11.41, 14.41], [1.65, -9.59, 14.92], [-0.01, -6.85, 15.72], [0.01, -9.14, 16.82], [1.67, -6.33, 17.53], [-3.33, -4.54, 18.28], [0.04, -7.65, 18.8], [1.29, -2.52, 35.88], [-0.01, -1.03, 35.28], [-1.27, -8.46, 34.4], [-3.81, -6.97, 33.31], [-0.14, -8.46, 32.51], [-1.42, -6.97, 31.63], [1.08, -2.51, 30.6], [-2.64, -6.97, 29.72], [-1.35, -8.46, 28.86], [-3.83, -6.99, 27.84], [-2.54, -8.48, 26.98], [-1.26, -7.0, 26.09], [1.22, -2.55, 25.05], [-0.06, -1.05, 24.17], [-1.37, -8.49, 23.37], [-3.92, -7.05, 22.28], [-0.19, -8.54, 21.6], [-1.45, -7.15, 20.7], [-3.71, -5.49, 35.88], [-0.01, -9.94, 35.28], [-1.27, -5.49, 34.4], [1.19, -9.94, 33.31], [-0.14, -5.49, 32.51], [-1.42, -4.0, 31.63], [-3.92, -5.48, 30.6], [-2.64, -4.0, 29.72], [-1.35, -5.49, 28.86], [1.18, -9.96, 27.84], [-2.54, -5.51, 26.98], [-1.26, -4.03, 26.09], [-3.75, -5.54, 25.07], [-0.03, -9.97, 24.22], [-1.4, -5.52, 23.32], [1.19, -9.96, 22.43], [-0.24, -5.53, 21.35], [-1.47, -4.01, 20.37], [1.29, -8.46, 35.88], [-0.01, -6.97, 35.28], [-1.27, -2.52, 34.4], [1.19, -6.97, 33.31], [-0.14, -2.52, 32.51], [3.58, -6.97, 31.63], [1.08, -8.45, 30.6], [2.36, -6.97, 29.72], [-1.35, -2.52, 28.86], [1.18, -6.99, 27.84], [2.46, -8.48, 26.98], [3.74, -7.0, 26.09], [1.23, -8.46, 25.08], [-0.06, -6.99, 24.18], [-1.4, -2.53, 23.33], [1.07, -6.98, 22.28], [-0.29, -2.54, 21.41], [3.57, -6.77, 20.75], [1.29, -5.49, 35.88], [-0.01, -4.0, 35.28], [3.73, -5.49, 34.4], [1.19, -4.0, 33.31], [-0.14, -11.42, 32.51], [-1.42, -9.94, 31.63], [1.08, -5.48, 30.6], [2.36, -4.0, 29.72], [3.65, -5.49, 28.86], [1.18, -4.02, 27.84], [2.46, -5.51, 26.98], [-1.26, -9.97, 26.09], [1.24, -5.5, 25.04], [-0.07, -4.03, 24.13], [3.65, -5.49, 23.36], [0.99, -4.04, 22.23], [-0.05, -11.39, 21.48], [-0.08, -9.9, 19.97]], "largest_force_eV_per_A": 0.025}, "notes_on_the_results": {"warnings": ["The joined cell has rearranged, moving an atom of Nb in Nb₂C by 1.5 Å, and another search could end elsewhere."]}, "run_times": ["structure search with the learned potential PET-MAD and D3 (120 atoms): 203 s on 16 vCPUs (Intel Xeon).", "r²SCAN+rVV10 relaxation of a slab in our DFT code, 7 runs (48 to 120 atoms): 41 to 288 s each on 16 vCPUs (AMD EPYC, Intel Xeon).", "r²SCAN+rVV10 single point of a slab in our DFT code, 7 runs (48 to 120 atoms): 15 to 239 s each on 16 vCPUs (AMD EPYC, Intel Xeon)."]}